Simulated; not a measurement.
{"formula": "Sr2TiO(PO4)2", "space_group": "Cc", "property": "point defect", "of": {"defect": "Nb on Ti's site"}, "method": {"name": "DD-RSH-CAM supercell at one k-point, with the atoms held where r²SCAN left them after a search in PBEsol, and corrected for its size", "program": "VASP 6.6.1, with our DFT code for the band gap and the permittivities, and pydefect 0.10.1 for the correction", "known_error": "Seventeen donors' levels were 0.19 eV from measured ones on average, but the six deeper than 0.1 eV were 0.4 off and the worst 1.7."}, "notes": ["Charges from +1 to −1 were calculated, in a supercell of 84 atoms whose images lie 9.8 Å apart. There, at one mean-value k-point, away from Γ, VASP relaxed eleven defect structures with PBEsol, and then, with r²SCAN, the best at each charge that the defect held. A relaxation stops, often at its first step in the second functional, once it is predicted to gain under 4 meV more in the first or 8 meV in the second, and that gain is counted. One that runs out of steps may have up to 50 meV left. The size correction (after Kumagai and Oba) uses a static permittivity of 12 to 22 by axis.", "VASP then ran DD-RSH-CAM on four of the defect's structures and on the perfect cell, with the atoms held. Those are the states that were stable in r²SCAN or might become so, with any other spin that lay lowest in PBEsol but that neither of the two could hold, and the hybrid hasn't tested any other charge. The valence-band top is the perfect cell's highest level, moved by r²SCAN's step from its k-point to the true top, and the gap of 6.6 eV is DD-RSH-CAM's by our DFT code. DD-RSH-CAM's share of exact exchange falls from 100% at short range to 29% at long range, which is the inverse of the crystal's electronic permittivity, and is half way between at 0.3 Å. Where a band edge is made of d levels whose shell isn't full, DD-RSH-CAM's gap can be far too wide: by 1 to 3 eV in the monoxides from MnO to NiO (Liu et al., 2020, J. Phys.: Condens. Matter 32, 015502). In our tests it is 0.7 eV too wide in TiO₂, whose shell is empty, and in LiCoO₂, whose cobalt has no moment, it is 6.5 eV where HSE06 gives 4.2.", "The remaining notes are on the crystal's structure and ground state.", "In a wide-gap oxide of Ti, V, Nb, Ta, Mo or W, the gap in r²SCAN is typically 0 to 15% below the measured edge of absorption, by our tests."], "caution": "Some of these results are doubtful; see the notes after them.", "structure": {"cell": {"a": 7.376, "b": 15.866, "c": 6.767, "beta": 120.54}, "sites": [["Sr", "4a", -0.0018, 0.0444, -0.0021], ["Sr", "4a", 0, 0.3758, 0.5], ["Ti", "4a", 0.2342, 0.2474, 0.2357], ["P", "4a", -0.0007, 0.1626, 0.5003], ["P", "4a", -0.0006, 0.4236, 0.0001], ["O", "4a", 0.0017, 0.2075, 0.0037], ["O", "4a", 0.11, 0.1068, 0.7135], ["O", "4a", 0.1219, 0.3643, 0.214], ["O", "4a", 0.1563, 0.2224, 0.4769], ["O", "4a", 0.1628, 0.4769, 0.9858], ["O", "4a", 0.3371, 0.0233, 0.5168], ["O", "4a", 0.3433, 0.2771, 0.0221], ["O", "4a", 0.3774, 0.1349, 0.2853], ["O", "4a", 0.3889, 0.3935, 0.7876]], "relaxed_in": "r²SCAN", "starting_structure": "a calculated one from the Materials Project"}, "values": {"stable_charges": null, "transition_levels": null}, "ground_state": {"method": "r²SCAN", "program": "our DFT code", "energy_above_hull_meV_per_atom": 0, "magnetic_order": "none"}, "notes_on_the_results": {"notes": ["Its levels in DD-RSH-CAM aren't settled, since not every run finished soundly.", "Counting from the valence-band top, the study from r²SCAN's energies, in HSE06's gap of 4.5 eV, has (+1/0) at 3.63 eV. That puts (+1/0) 0.90 eV below HSE06's conduction-band bottom.", "These further numbers aren't settled. By DD-RSH-CAM's own states, at +1, 0 and −1, (+1/0) lies 2.17 eV below the conduction-band bottom, and (0/−1) lies 1.78 eV below the conduction-band bottom."]}, "run_times": {"this_property": ["Our DFT code, r²SCAN DFPT permittivity and Born charges with their ground state (28 atoms, 36 k-points, further k-points of its own for the field's response): 57 s on 16 vCPUs (Intel Xeon).", "Our DFT code, RPA@r²SCAN dielectric matrix at one q-point with its ground state (28 atoms, 3 k-points, 1,423 empty bands, 150 eV screening cutoff): 37 s on 16 vCPUs (AMD EPYC).", "Our DFT code, DD-RSH-CAM single point (28 atoms, 20 k-points): 2.5 min on 16 vCPUs (Intel Xeon).", "Our DFT code, DD-RSH-CAM's screened stand-in single point with band energies (28 atoms, 20 k-points, bands at 1 k-point): 2.6 min on 16 vCPUs (Intel Xeon).", "Our DFT code, r²SCAN single point (28 atoms, 36 k-points): 34 s on 4 vCPUs (Intel Xeon).", "Our DFT code, r²SCAN single point (28 atoms, 120 k-points): 10 s on 16 vCPUs (AMD EPYC).", "Our DFT code, HSE06 single point with band energies (28 atoms, 20 k-points, bands at 1 k-point): 56 s on 16 vCPUs (AMD EPYC).", "Our DFT code, r²SCAN single point with band energies (28 atoms, 60 k-points, bands at 4 k-points): 17 s on 16 vCPUs (Intel Xeon).", "Our DFT code, r²SCAN DFPT Γ-point phonons, permittivity and Born charges with their ground state (28 atoms, 36 k-points, further k-points of its own for the field's response): 4.5 min on 16 vCPUs (Intel Xeon).", "pydefect, finite-size charge corrections, 14 runs: 2 to 3 s each on 4 vCPUs (AMD EPYC), summing to 31 s.", "Its runs, timed or not, include those on the perfect crystal, and the semilocal search for the defect's structures."]}}